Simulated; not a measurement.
{"formula": "Mo2O4(P2O7)", "space_group": "Pnma", "property": "point defect", "of": {"defect": "interstitial Li"}, "method": {"name": "HSE06 supercell at one k-point, with the atoms held where r²SCAN left them after a search in PBEsol, and corrected for its size", "program": "VASP 6.6.1, with our DFT code for the band gap and the permittivities, and pydefect 0.10.1 for the correction"}, "notes": ["Charges from +1 to −3 were calculated, in a supercell of 120 atoms whose images lie 12.4 Å apart. There, at one mean-value k-point, away from Γ, VASP relaxed 13 defect structures with PBEsol, and then, with r²SCAN, the best at each charge that the defect held. A relaxation stops, often at its first step in the second functional, once it is predicted to gain under 4 meV more in the first or 8 meV in the second, and that gain is counted. One that runs out of steps may have up to 50 meV left. The size correction (after Kumagai and Oba) uses a static permittivity of 5.9 to 10.5 by axis.", "Only its likeliest places were calculated, so a lower one may have been missed. Only the nearest neighbours are listed, so longer bonds may be left out.", "In such a compound of Mo, HSE06's gap may be too wide as well as too narrow, and the levels' depths err with it.", "The remaining notes are on the crystal's structure and ground state.", "A real form can lie above another if it is made at high pressure or temperature. DFT can also misrank two forms, as r²SCAN puts rutile above anatase, and hcp Co above bcc.", "In a wide-gap oxide of Ti, V, Nb, Ta, Mo or W, the gap in r²SCAN is typically 0 to 15% below the measured edge of absorption, by our tests."], "caution": "Some of these results are doubtful; see the notes after them.", "values": {"host_band_gap_eV": 4.22, "stable_charges": [1, 0], "further_charges_may_be_stable": true, "transition_levels": [{"charges": "+1/0", "above_valence_band_eV": 3.54, "below_conduction_band_eV": 0.68}]}, "structure": {"cell": {"a": 12.681, "b": 6.315, "c": 10.621}, "sites": [["Mo", "4c", -0.0005, 0.25, 0.2231], ["Mo", "4c", 0.2498, 0.25, 0.4778], ["P", "4c", 0.0306, 0.25, 0.6883], ["P", "4c", 0.3436, 0.25, 0.9861], ["O", "4c", 0.046, 0.25, 0.0758], ["O", "4c", 0.107, 0.25, 0.5806], ["O", "4c", 0.112, 0.25, 0.3145], ["O", "4c", 0.3299, 0.25, 0.6019], ["O", "4c", 0.3363, 0.25, 0.3516], ["O", "4c", 0.4101, 0.25, 0.1006], ["O", "4c", 0.414, 0.25, 0.8633], ["O", "8d", 0.037, 0.0547, 0.7719], ["O", "8d", 0.2265, 0.5558, 0.4703]], "relaxed_in": "r²SCAN", "starting_structure": "a measured one from the Crystallography Open Database"}, "ground_state": {"method": "r²SCAN", "program": "our DFT code", "energy_above_hull_meV_per_atom": 17, "magnetic_order": "none"}, "notes_on_the_results": {"notes": ["VASP then ran HSE06 on two of the defect's structures and on the perfect cell, with the atoms held. Those are the states that were stable in r²SCAN or might become so, and the hybrid hasn't tested any other charge. The valence-band top is the perfect cell's highest level, moved by r²SCAN's step from its k-point to the true top, and the gap of 4.2 eV is HSE06's by our DFT code.", "As the Fermi level rises through the gap, the defect's charge goes from +1 to 0. (+1/0) lies 3.54 eV above the valence-band top and 0.68 eV below the conduction-band bottom. No negative state was found to be stable in the gap (but no starting structure put a second electron into the first one's distortion).", "Counting from the valence-band top, the study from r²SCAN's energies, in the same gap, has (+1/0) at 3.01 eV. That study's energy at a charge of 0 isn't plain r²SCAN's, whose self-interaction tends to spread a carrier. The trapped electron's energy is taken from its orbital, as calculated in the same structure without that carrier.", "At a charge of +1, it has 4 O at 1.82 to 2.05 Å. At a charge of 0, with one unpaired electron and 72% of the atoms' spin on one Mo, it has 4 O at 1.84 to 2.05 Å.", "At a charge of 0, HSE06 leaves a force of 1.1 eV/Å, net of any in the perfect cell, on an atom, so that state might gain up to some tenths of an eV by relaxing. With self-interaction taken out, the study in r²SCAN traps an electron 1.21 eV from the conduction-band bottom, at a charge of 0. Methods can differ by half an eV or more on such a carrier, even on one structure.", "The remaining notes are on the crystal's structure and ground state.", "The crystal lies 17 meV per atom above another structure of this formula, one built by analogy with a form of W₂P₂O₁₁, in space group Pnma too but with its atoms arranged differently."], "on_the_method": {"known_error": "This sort of defect wasn't checked systematically, but donors' levels deeper than 0.1 eV were 0.3 eV from measured ones on average, and anion vacancies' 0.5 eV."}}, "run_times": {"this_property": ["Our DFT code, r²SCAN single point (60 atoms, 12 k-points): 30 s on 4 vCPUs (AMD EPYC).", "Our DFT code, HSE06 single point with band energies (60 atoms, 12 k-points, bands at 2 k-points): 5.6 min on 32 vCPUs (AMD EPYC).", "Our DFT code, r²SCAN single point with band energies (60 atoms, 45 k-points, bands at 4 k-points): 19 s on 16 vCPUs (AMD EPYC).", "Our DFT code, r²SCAN DFPT Γ-point phonons, permittivity and Born charges with their ground state (60 atoms, 12 k-points, further k-points of its own for the field's response): 3.7 min on 16 vCPUs (AMD EPYC).", "pydefect, finite-size charge corrections, 25 runs: 2 to 5 s each on 4 vCPUs (AMD EPYC), summing to 75 s.", "Its runs, timed or not, include those on the perfect crystal, and the semilocal search for the defect's structures."]}}